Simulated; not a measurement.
{"series": "Te in place of As at the dislocations of AlAs", "what_changes": "the dislocation", "about": "These values are gathered from the members' own records, and the series may have further members that aren't given here. A pair of members is compared in the methods that have both. The methods disagree on it if two put it in opposite orders, each by more than any stated margin, and it's otherwise too close to tell if one is within that margin. Signs are counted likewise. A percentage is null where the mean size is within the margin. Agreement between methods doesn't show that they're right.", "quantities": [{"quantity": "the binding energy at the best place found, with the Fermi level at mid-gap unless a note says otherwise, in eV (positive for attraction)", "methods_and_checks": ["Plane-wave PAW DFT, on periodic arrays of dislocations 1 to 4 nm apart. r²SCAN relaxed the structures, and the other methods are single points. This kind of calculation missed its small check against measurements. In Si, r²SCAN binds neutral O 44% and neutral B 90% more strongly than measured, and neutral Au 53% more weakly, though measurements average over sites. A weaker check of sites, mostly against images of nitride alloys, passed with 9 of 10: in eight cases in GaN, AlN and diamond (four from one experiment) r²SCAN puts the solute on the observed side of the core, as its size alone would, and in GaN it picks the dislocation that gathers more Al, but not the one that gathers more Mg. Binding energies in other hosts, and the charge levels, are unchecked."], "members": [{"member": "90° Shockley partial (Al core; double period)", "note": "Its charge is +1 at the core and +1 in the perfect crystal. Its record lists doubts.", "r²SCAN": 0.6, "HSE06": 0.6}, {"member": "90° Shockley partial (As core; double period)", "note": "Its charge is −1 at the core and +1 in the perfect crystal. Its record lists doubts.", "HSE06": 0.5}, {"member": "30° Shockley partial (Al core)", "note": "Its charge is +1 at the core and +1 in the perfect crystal. Its record lists doubts.", "HSE06": 0.4}, {"member": "30° Shockley partial (As core)", "note": "Its charge is −1 at the core and +1 in the perfect crystal. Its record lists doubts."}, {"member": "perfect 60° dislocation (Al core)", "note": "Its charge is +1 at the core and +1 in the perfect crystal. Its record lists doubts.", "r²SCAN": 0.26, "HSE06": 0.22, "dielectric-dependent r²SCAN hybrid": 0.27}, {"member": "perfect 60° dislocation (As core)", "note": "Its charge is +1 at the core and +1 in the perfect crystal. Its record lists doubts.", "r²SCAN": 0.52, "HSE06": 0.49, "dielectric-dependent r²SCAN hybrid": 0.54}]}]}